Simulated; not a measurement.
{"formula": "Rh4Cu3", "space_group": "I4/mmm", "property": "magnetic moments under pressure", "method": {"name": "r²SCAN, from cells of slightly less and more volume with the shape and atoms relaxed, at 0 K", "program": "dft", "known_error": "In our tests of r²SCAN on three strongly magnetic metals, the net moment's fall with pressure was within 12% of the measured one in two of them, but three times too small in YFe₂, and in 29 crystals whose d ln m/d ln V was 1 or more, another meta-GGA found no magnetic order in half, and typically differed by a factor of two in the rest."}, "caution": "The crystal's structure or ground state is in some doubt; see the notes after the results.", "structure": {"cell": {"a": 2.687, "c": 25.002}, "sites": [["Rh", "4e", 0, 0, 0.1458], ["Rh", "4e", 0, 0, 0.4271], ["Cu", "2a", 0, 0, 0], ["Cu", "4e", 0, 0, 0.282]], "relaxed_in": "r²SCAN", "starting_structure": "a calculated one from the Alexandria database"}, "values": {"log_moment_slope_with_log_volume": 10.3, "hydrostatic_bulk_modulus_GPa": 213}, "ground_state": {"method": "r²SCAN", "program": "dft", "energy_above_hull_meV_per_atom": 51, "magnetic_order": "ferromagnetic", "kind_of_order_is_decided_in_this_method": false}, "notes_on_the_results": {"notes": ["With 2% less and more volume (steps of 0.02 in ln V), and the shape and atoms relaxed, in the same magnetic order, the pressure changes by +4.48 and −4.02 GPa, which is a bulk modulus of 213 GPa. Each 1% of volume changes a by 0.27% and c by 0.47%.", "The integral of the spin density's size, which is 0.10 μB per atom, changes by −20.95% when squeezed and by +20.06% when stretched, so d ln m/d ln V is 10.25. The net moment changes by −0.132 and +0.126 μB per formula unit.", "The remaining notes are on the crystal's structure and ground state.", "The magnetic order is undecided, since the lowest states are too close to rank with confidence. DFT often gives a metal weak moments that the real one lacks, so this one's may not be real."]}, "run_times": {"this_property": ["r²SCAN relaxation in a fixed cell, 7 runs (7 atoms, 968 k-points, spin-polarised): from 9 s (2 steps) to 38 s (3 steps) on 16 vCPUs, summing to 2.4 min."]}}